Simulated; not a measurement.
{"formula": "IrPd3Sn4", "space_group": "Pm", "property": "relaxed structure and formation energy", "method": {"name": "r²SCAN", "program": "our DFT code", "known_error": "On alloys and other crystals with few anions or none in our tests, it missed measured formation enthalpies by 0.05 eV per atom and volumes by 1.5% on average. Its competing phases and elements may have used any of our builds. Put on one zero, their energies agreed within 0.13 meV per atom in nine of ten, but about one magnetic run in fifty ended in another state."}, "notes": ["A learned potential took the relaxation's first steps, and DFT finished it. No distortion of lower symmetry was looked for, except any that an order of spins or orbitals brings, so the crystal may be unstable against one.", "The values with spin–orbit coupling rest on a further run, with no atom moved. All the others leave it out. In our tests on six compounds, our DFT code and VASP differed by 0.01 eV per atom on average in the coupling's effect on the formation energy.", "The hull is built from a list of measured and predicted phases of these elements, in the same method. Most of those were relaxed by a learned potential and then loosely by DFT, which in a few left the potential's cell as it was.", "In our tests the cohesive energies of 22 transition metals missed by 0.4 eV per atom on average, and a compound carries its elements' errors in proportion.", "The states at the Fermi level are averaged over about 0.1 eV.", "A label such as Pd1 counts that element's sites, in the structure's order.", "The formation energy is relative to fcc Ir, fcc Pd (ferromagnetic in r²SCAN, unlike the real metal; the moments lower that metal by about 10 meV per Pd atom) and grey Sn.", "Our list of phases has no other structure of this formula, so none was compared.", "r²SCAN puts grey tin, the reference for Sn, about 0.1 eV per atom too far below white tin, the metal (against the real difference in Mehl et al., arXiv:2010.07168). So a metal's formation energy can be about 0.1 eV too high for each Sn atom, as our fit to measured intermetallics also finds, with a wide scatter. That changes its energy above the hull only where elemental Sn is a competing phase."], "structure": {"cell": {"a": 6.067, "b": 3.893, "c": 6.519, "beta": 90.03}, "sites": [["Ir", "1a", 0, 0, 0], ["Pd", "1a", 0.4962, 0, 0.1142], ["Pd", "1b", 0.014, 0.5, 0.6121], ["Pd", "1b", 0.5138, 0.5, 0.4999], ["Sn", "1a", 0.3115, 0, 0.7199], ["Sn", "1a", 0.8172, 0, 0.3894], ["Sn", "1b", 0.1936, 0.5, 0.2147], ["Sn", "1b", 0.7086, 0.5, 0.8994]], "relaxed_in": "r²SCAN", "before_relaxation": {"source": "a guess, made by putting other elements into another crystal's structure, and relaxing or resizing it with learned potentials", "space_group": "Pm", "cell": {"a": 6.05, "b": 3.967, "c": 6.407, "beta": 90.11}, "sites": [["Ir", "1a", 0, 0, 0], ["Pd", "1a", 0.4981, 0, 0.1182], ["Pd", "1b", 0.0183, 0.5, 0.6147], ["Pd", "1b", 0.5195, 0.5, 0.5001], ["Sn", "1a", 0.3149, 0, 0.7143], ["Sn", "1a", 0.8235, 0, 0.3975], ["Sn", "1b", 0.1954, 0.5, 0.2113], ["Sn", "1b", 0.7096, 0.5, 0.9066]]}}, "values": {"formation_energy_eV_per_atom": -0.445, "energy_above_hull_meV_per_atom": 2, "cohesive_energy_eV_per_atom": 4.5, "band_gap_eV": 0.0, "states_at_fermi_level_per_eV_per_atom": 0.26, "unenhanced_sommerfeld_coefficient_mJ_per_K2_per_mol_of_atoms": 0.6, "density_g_per_cm3": 10.64, "volume_Å3_per_atom": 19.25, "magnetic_order": "none", "formation_energy_with_spin_orbit_eV_per_atom": -0.433, "band_gap_with_spin_orbit_eV": 0.0, "states_at_fermi_level_with_spin_orbit_per_eV_per_atom": 0.26, "dimensions_of_bonding": 3, "is_polar": true, "nearest_neighbours_Å": {"Ir–Sn": 2.63, "Pd–Sn": 2.64}, "neighbours": {"Ir": "6 Sn at 2.63 to 2.77 Å and 4 Pd (1 at 3.10, 1 at 3.15 and 2 at 3.19 Å)", "Pd1 and Pd2": "6 Sn at 2.64 to 2.81 Å, 2 Ir at 3.10 to 3.19 Å and 2 Pd at 3.12 to 3.18 Å", "Pd3": "6 Sn at 2.69 to 2.86 Å and 4 Pd (2 at 3.12 and 2 at 3.18 Å)", "Sn1 and Sn2": "1 Ir at 2.63 to 2.77 Å, 5 Pd at 2.65 to 2.80 Å and 2 Sn at 3.21 to 3.31 Å", "Sn3 and Sn4": "2 Ir at 2.67 to 2.71 Å, 4 Pd at 2.64 to 2.86 Å and 2 Sn at 3.21 to 3.31 Å"}, "shortest_distances_of_other_pairs_Å": {"Ir–Ir": 3.89}, "lowest_mixture_of_other_formulas": [{"formula": "PdSn", "space_group": "Pnma", "share_of_atoms": 0.5, "formation_energy_eV_per_atom": -0.503, "structure_is_from": "the Materials Project"}, {"formula": "IrPdSn2", "space_group": "Pmc2_1", "share_of_atoms": 0.5, "formation_energy_eV_per_atom": -0.39, "structure_is_by_analogy": true}], "energy_above_that_mixture_meV_per_atom": 2}, "notes_on_the_results": {"notes": ["The relaxed crystal is itself among the listed phases, one built by analogy with a form of IrPd₃Ge₄.", "No lower state came from starting with parallel or opposed spins."]}, "run_times": {"relaxation_and_ground_state": ["The learned potential PET-MAD, first guess at the structure, which DFT may not use (8 atoms): 13 s on 4 vCPUs (AMD EPYC).", "Our DFT code, r²SCAN single point, 6 runs (8 atoms): from 16 s (216 k-points, light settings) to 33 s (216 k-points, spin-polarised, light settings) on 4 vCPUs (AMD EPYC), summing to 2.2 min.", "Our DFT code, r²SCAN single point, 5 runs: from 16 s (8 atoms, 560 k-points) to 27 s (16 atoms, 108 k-points, spin-polarised, light settings) on 16 vCPUs (AMD EPYC), summing to 1.8 min.", "Our DFT code, r²SCAN relaxation, 2 runs (8 atoms, 5 steps): 17 s (240 k-points) and 23 s (560 k-points) on 16 vCPUs (AMD EPYC).", "Our DFT code, r²SCAN single point with band energies (8 atoms, 294 k-points, bands at 400 k-points): 24 s on 16 vCPUs (Intel Xeon).", "Our DFT code, r²SCAN single point with density of states (8 atoms, 128 k-points, 1,024-point k-mesh for the density of states): 18 s on 16 vCPUs (AMD EPYC).", "Our DFT code, r²SCAN+SOC single point with density of states (8 atoms, 128 k-points, 1,024-point k-mesh for the density of states): 52 s on 16 vCPUs (AMD EPYC).", "Together these used 75 vCPU-minutes."]}}